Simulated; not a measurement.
{"formula": "YPd2Pb", "space_group": "Fm-3m", "property": "shifts of the vibrations at Γ with pressure", "method": {"name": "harmonic modes at Γ, from force constants by perturbation theory in r²SCAN, in cells with 2% less and more volume, with the shape and atoms relaxed", "program": "The DFT code, with our own scripts for the modes and their slopes", "known_error": "In our only test on a metal, Sb, the slope was nearly twice the measured one, while in 14 insulators without moments, half of 62 measured slopes, all under 10 cm⁻¹ per GPa, were met within 0.4."}, "notes": ["A Grüneisen parameter is −d ln ν/d ln V, and a slope is that times the frequency over the bulk modulus, both at zero pressure and 0 K.", "In our tests, two codes' Grüneisen parameters differed by up to 0.15 for lines above 170 cm⁻¹, and mostly by up to 0.4 for those from 90 to 150, and none under 90 was compared. For a line near 90 cm⁻¹ that pressure softens fast, they were −5.9 and −4.4.", "In our tests on 20 non-magnetic metals in r²SCAN, 1.5 times the k-points along each axis changed the highest line's Grüneisen parameter by 3% or less in 18, and by 10 and 14% in the other two.", "The k-points can move a metal's low modes far: in our tests a denser mesh raised one by half in one metal, and made a large imaginary one real in another.", "The vibrations are calculated without spin–orbit coupling, which can shift them with such heavy atoms."], "caution": "Some of these results are doubtful; see the notes after them.", "structure": {"cell": {"a": 6.842}, "sites": [["Y", "4a", 0, 0, 0], ["Pd", "8c", 0.25, 0.25, 0.25], ["Pb", "4b", 0.5, 0.5, 0.5]], "relaxed_in": "r²SCAN", "starting_structure": "a measured one from the Crystallography Open Database"}, "values": {"highest_mode_slope_cm-1_per_GPa": 3.1, "highest_mode_gruneisen_parameter": 2.2, "least_gruneisen_parameter_of_modes_from_50_cm-1": 2.2, "modes": [{"frequency_cm-1": 54, "symmetry": "T2g", "allowed_in": "Raman", "gruneisen_parameter": 6.4, "slope_cm-1_per_GPa": 3.3, "kinetic_energy_and_motion": "Pd 100%"}, {"frequency_cm-1": 103, "symmetry": "T1u", "allowed_in": "infrared", "gruneisen_parameter": 2.8, "slope_cm-1_per_GPa": 2.8, "kinetic_energy_and_motion": "Pb 54%, Pd 46%"}, {"frequency_cm-1": 151, "symmetry": "T1u", "allowed_in": "infrared", "gruneisen_parameter": 2.2, "slope_cm-1_per_GPa": 3.1, "kinetic_energy_and_motion": "Y 82%"}], "bulk_modulus_GPa": 106}, "ground_state": {"method": "r²SCAN", "program": "dft", "energy_above_hull_meV_per_atom": 11, "magnetic_order": "none"}, "notes_on_the_results": {"notes": ["If it's really a metal, free electrons largely hide the infrared lines.", "A separate calculation of its harmonic spectrum, by frozen waves, found no imaginary mode at its own wavevectors."]}, "run_times": {"this_property": ["r²SCAN relaxation in a fixed cell, 3 runs (4 atoms, 14×14×14 k-mesh, 1 step): 18 to 19 s each on 4 vCPUs (Intel Xeon), summing to 55 s.", "r²SCAN DFPT Γ-point phonons with their ground state, 3 runs (4 atoms, 14×14×14 k-mesh): 2.4 to 3.6 min each on 16 vCPUs (Intel Xeon), summing to 9.3 min.", "Together these used 2.6 vCPU-hours."]}}